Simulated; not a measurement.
{"formula": "Tl2MgRh3F12", "space_group": "R-3m", "property": "band gap", "method": {"name": "HSE06, without phonons or spin–orbit coupling", "program": "dft", "known_error": "In our tests HSE06 and r²SCAN disagreed on which magnets are half-metals, as on Co₂MnSi and Co₂FeSi, and we have no test of one spin's gap against measurement."}, "notes": ["HSE06 exaggerates a metal's splitting of the spins, and can make a half-metal of one that really has no such gap, or no moments.", "The calculation keeps the crystal's symmetry, so it could miss a gap that needs orbitals or charges to order, or atoms to pair.", "Spin–orbit coupling, which is left out, can open a gap in a partly filled 4d or 5d shell.", "An atomic sphere holds only a third to three quarters of a 4d or 5d ion's spin.", "The remaining notes are on the crystal's structure and ground state.", "Without a U, r²SCAN can turn an insulating oxide or halide with moments into a metal.", "r²SCAN can give a metal moments that are too large, or that the real one lacks, and can choose the wrong order."], "caution": "The crystal's structure or ground state is in some doubt; see the notes after the results.", "structure": {"cell": {"a": 7.424, "c": 17.914}, "sites": [["Tl", "6c", 0, 0, 0.3391], ["Mg", "3a", 0, 0, 0], ["Rh", "9d", 0.5, 0, 0.5], ["F", "18h", 0.1286, 0.8714, 0.9406], ["F", "18h", 0.1296, 0.8704, 0.1991]], "relaxed_in": "r²SCAN", "starting_structure": "a calculated one from the Alexandria database"}, "values": {"band_gap_eV": 0.0, "gap_of_one_spin_eV": 3.52, "sizes_of_the_largest_moments_within_atomic_spheres_μB": {"Rh": 0.26}}, "ground_state": {"method": "r²SCAN", "program": "dft", "energy_above_hull_meV_per_atom": 51, "band_gap_eV": 0.0, "band_gap_with_spin_orbit_eV": 0.0, "magnetic_order": "ferromagnetic", "kind_of_order_is_decided_in_this_method": false}, "notes_on_the_results": {"notes": ["It is a half-metal in HSE06: the minority spin has a gap of 3.52 eV, with the Fermi level about 2.2 eV above the gap's lower edge.", "In r²SCAN it is a half-metal too.", "The remaining notes are on the crystal's structure and ground state.", "The magnetic order is undecided, since the lowest states are too close to rank with confidence.", "The ground state's Fermi level lies about 0.1 eV above a gap of about 0.9 eV, with 1 electron between them for every 18 atoms."]}, "run_times": {"this_property": ["HSE06 single point with band energies (18 atoms, 4×4×4 k-mesh, bands at 3 k-points, spin-polarised): 78 s on 16 vCPUs (Intel Xeon).", "HSE06 single point with band energies (18 atoms, 4×4×4 k-mesh, bands at 3 k-points, spin-polarised): 63 s on 32 vCPUs (Intel Xeon).", "PBEsol+U single point, 2 runs (18 atoms, 2×2×2 k-mesh, spin-polarised): 5 to 7 s each on 4 vCPUs (Intel Xeon).", "PBEsol+U search for the lowest filling of the orbitals (18 atoms, 2×2×2 k-mesh, spin-polarised, light settings): 39 s on 4 vCPUs (Intel Xeon).", "Together these used 58 vCPU-minutes."]}}